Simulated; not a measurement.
{"formula": "Ti5Ta2FeCo2", "space_group": "P4/mbm", "property": "magnetic ground state among collinear orders", "method": {"name": "r²SCAN", "program": "dft", "known_error": "On metals of V to Ni other than oxides and halides in our tests, it told rightly whether a magnet has a net moment or is an antiferromagnet in 82 of 96, made strong magnets' net moments 14% too large on average, and gave moments to 13 of 22 that have no magnetic order. Its competing phases and elements may have used any of our builds. Put on one zero, their energies agreed within 0.13 meV per atom in nine of ten, but about one magnetic run in fifty ended in another state."}, "notes": ["The moments are spins alone, and a site's is that within a sphere whose radius is about 0.4 of its atom's shortest bond.", "A label such as Ti2 counts that element's sites, in the structure's order.", "The values with spin–orbit coupling rest on a further run, with no atom moved and the spins started along c. All the others leave it out.", "The polarisation is averaged over about 0.1 eV.", "Moments that are too large can reverse the polarisation's sign, as they do in iron.", "r²SCAN puts the magnetic metals Cr, Fe and Co too low in energy beside many of their compounds, so one that has been made can seem unstable, most of all where that element is among its competing phases.", "In our tests r²SCAN made most magnetic metals' net moments too large, a few by over half. A weak moment can be several times too large, and even a large one may not be real."], "caution": "Some of these results are doubtful; see the notes after them.", "structure": {"cell": {"a": 10.044, "c": 2.984}, "sites": [["Ti", "2c", 0, 0.5, 0.5], ["Ti", "8j", 0.0553, 0.1982, 0.5], ["Ta", "4g", 0.1784, 0.6784, 0], ["Fe", "2a", 0, 0, 0], ["Co", "4g", 0.3695, 0.8695, 0]], "relaxed_in": "r²SCAN", "starting_structure": "a calculated one from the Alexandria database"}, "values": {"magnetic_order": "ferromagnetic", "kind_of_order_is_decided_in_this_method": true, "net_moment_μB_per_formula_unit": 0.34, "magnetisation_T": 0.026, "site_moments_μB": {"Ti2": -0.15, "Ta": 0.03, "Fe": 1.2, "Co": 0.06}, "spin_polarisation_at_fermi_level_percent": 6, "with_spin_orbit": {"sizes_of_spin_moments_μB": {"Fe": 1.19}, "net_spin_moment_μB_per_formula_unit": 0.4}, "without_it_on_the_same_k_points": {"sizes_of_spin_moments_μB": {"Fe": 1.19}, "net_spin_moment_μB_per_formula_unit": 0.35}, "list_of_orders": [{"order": "parallel spins", "energy_meV_per_magnetic_atom": 0}, {"order": "spins opposed in none of the Fe–Fe pairs at 2.98 Å and half at 7.10 Å", "energy_meV_per_magnetic_atom": 8.2}, {"order": "spins opposed in none of the Fe–Fe pairs at 2.98 Å and all at 7.10 Å", "energy_meV_per_magnetic_atom": 9.0}, {"order": "spins opposed in all of the Fe–Fe pairs at 2.98 Å and half at 7.10 Å (0.8 μB on Fe)", "energy_meV_per_magnetic_atom": 22}]}, "ground_state": {"method": "r²SCAN", "program": "dft", "energy_above_hull_meV_per_atom": 111}, "notes_on_the_results": {"notes": ["By their coarse meshes of k-points, the list's energies can be several meV off.", "This is the lowest state found from 13 collinear starts. The list's distances and energies, per Fe, are from rougher runs with fewer k-points, on the structure relaxed from parallel spins. With the full k-points, and relaxed only where that promised a gain, the best other state lies 9.0 meV per Fe higher. The list leaves out further states, from +22 up."]}}